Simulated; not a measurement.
{"formula": "K2ReH9", "space_group": "P-62m", "property": "electric field gradients and quadrupole couplings", "method": {"name": "r²SCAN", "program": "dft", "known_error": "In our tests on 74 crystals, 83 quadrupole couplings of various elements lay typically 10% from the measured ones, and within 25% four times in five, though small ones can be far off."}, "notes": ["The gradients are for atoms at rest. Vzz is the tensor's principal value of largest size. A coupling is the size of eQVzz/h, for the isotope's tabulated quadrupole moment Q (Stone, IAEA, INDC(NDS)-0833, 2021). A site's number counts its element's sites in the structure's order. The gradients are calculated with harder PAW data than usual, which can change the gradients at elements other than Re by about a tenth.", "Spin–orbit coupling is left out, which can move the gradients at and beside Re. In our tests it moved some heavy elements' by next to nothing, and Bi's in Bi₂Se₃ by over half.", "Our tests had no ²H.", "The remaining notes are on the crystal's structure and ground state.", "The gap in r²SCAN is typically 20 to 30% too narrow, by our tests.", "With spin–orbit coupling a gap in r²SCAN is usually too narrow, so it needn't be nearer the real one than the gap without."], "caution": "Some of these results are doubtful; see the notes after them.", "values": {"sites": {"K1": {"Vzz_1e21_V_per_m2": 1.0, "asymmetry": 0.51, "isotope": "39K", "quadrupole_coupling_size_MHz": 1.45, "highest_NQR_line_MHz": 0.757}, "K2": {"Vzz_1e21_V_per_m2": -1.04, "asymmetry": 0.98, "isotope": "39K", "quadrupole_coupling_size_MHz": 1.51, "highest_NQR_line_MHz": 0.867}, "Re1": {"Vzz_1e21_V_per_m2": -1.02, "asymmetry": 0.0, "Vzz_axis": "along c", "isotope": "187Re", "quadrupole_coupling_size_MHz": 47.8, "highest_NQR_line_MHz": 14.3}, "Re2": {"Vzz_1e21_V_per_m2": 3.44, "asymmetry": 0.0, "Vzz_axis": "along c", "isotope": "187Re", "quadrupole_coupling_size_MHz": 162, "highest_NQR_line_MHz": 48.5}, "H1": {"Vzz_1e21_V_per_m2": 1.27, "asymmetry": 0.11, "isotope": "2H", "quadrupole_coupling_size_MHz": 0.088, "highest_NQR_line_MHz": 0.068}, "H2": {"Vzz_1e21_V_per_m2": 1.21, "asymmetry": 0.04, "isotope": "2H", "quadrupole_coupling_size_MHz": 0.084, "highest_NQR_line_MHz": 0.064}, "H3": {"Vzz_1e21_V_per_m2": 1.27, "asymmetry": 0.05, "isotope": "2H", "quadrupole_coupling_size_MHz": 0.087, "highest_NQR_line_MHz": 0.067}, "H4": {"Vzz_1e21_V_per_m2": 1.19, "asymmetry": 0.01, "isotope": "2H", "quadrupole_coupling_size_MHz": 0.082, "highest_NQR_line_MHz": 0.062}}}, "structure": {"cell": {"a": 9.508, "c": 5.516}, "sites": [["K", "3f", 0.408, 0, 0], ["K", "3g", 0.7372, 0, 0.5], ["Re", "1a", 0, 0, 0], ["Re", "2d", "1/3", "2/3", 0.5], ["H", "3f", 0.8241, 0, 0], ["H", "6i", 0.1271, 0, 0.2155], ["H", "6k", 0.1435, 0.51, 0.5], ["H", "12l", 0.2228, 0.6909, 0.2786]], "relaxed_in": "r²SCAN", "starting_structure": "a measured one from the Crystallography Open Database"}, "ground_state": {"method": "r²SCAN", "program": "dft", "energy_above_hull_meV_per_atom": 0, "magnetic_order": "none"}, "notes_on_the_results": {"notes": ["By Löwdin's projections, Re1's d orbitals hold 6.09 electrons, and dxy + dx²−y² − (dxz + dyz)/2 − dz² is 0.00, with z along the axis of Vzz; Re2's d orbitals hold 6.10 electrons, and dxy + dx²−y² − (dxz + dyz)/2 − dz² is +0.03, with z along the axis of Vzz. These counts move charge from anions to cations, so they compare only between sites with like neighbours, and to about 0.03 electron. A positive imbalance makes Vzz more positive, but uneven p orbitals, which aren't counted, often outweigh it.", "Where the asymmetry is near 1, Vzz's sign and axis say little."]}, "run_times": {"this_property": ["r²SCAN single point with electric field gradients (36 atoms, 112 k-points, 800 eV cutoff): 17 s on 16 vCPUs (AMD EPYC).", "r²SCAN single point (36 atoms, 112 k-points): 10 s on 16 vCPUs (AMD EPYC).", "Together these used 7.2 vCPU-minutes."]}}